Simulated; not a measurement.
{"material": "Ru(0001) on Sr-ended SrZrO₃(101) (orthorhombic perovskite structure)", "family": "metal films on oxides and halides", "design": {"metal": "Ru(0001)", "substrate": "SrZrO3(101):Sr"}, "interface": "Ru(0001) on Sr-ended SrZrO₃(101) (orthorhombic perovskite structure)", "metal_structure": "hcp", "model": "A clean film on a clean face, at 0 K. It is strained to a common cell with at least six of its atoms to a layer, and never to a smaller one or a multiple of that, even where the two lattices match, so it usually meets the face at many different sites. The work of adhesion is the work to part them, or twice the metal's surface energy if that is less. The contact angle follows from it by the Young–Dupré equation.", "method": "r²SCAN+rVV10 with PAW at 450 eV, in the DFT code. The learned potential PET-MAD searched for the face's reconstruction and the film's placing, and DFT relaxed the lowest that it found, with the ceramic's lower half held and the film's outer layers rigid. There is no dipole correction. Each material's crystal and surface energy, and an insulator's band edges, were calculated once beforehand, and aren't among this design's timed runs.", "check_against_measurements": {"summary": "The work of adhesion was compared with published wetting, mostly read at second hand (Harding 1970, Ogino 1973, Li 1992, Gladkikh 2015, and others). Nearly all is of liquid drops, whose works were divided by 0.78, the median ratio of the liquids' measured tensions to the calculated surface energies. On 46 pairs, changes were 0.73 J/m² off, against 0.84 for predicting none, but changes of substrate alone were no better than predicting none, and Fe, Co and Ni on silica came out about 1 J/m² too low. So the least change is supported only for a change of metal. A single contact angle, fitted to all pairs, does better, at 0.60. Pairs that reacted in the laboratory were left out, though some are allowed here, such as Ti on MgO. The angle was not scored, and the height and the barrier are unchecked. Three pairs that were found later, on Y₂O₃ and BaTiO₃, were missed by 0.4 to 0.6 J/m², and leave those figures nearly as they are. Only 16 of the listed crystals were compared, so the rest are unchecked, as are films of Sb, Bi and compounds.", "properties": {"work of adhesion": {"bar": "missed, with an error in a change of 0.73 J/m² where at most 0.45 was allowed, and 73% of signs right where 80% were needed", "least_change_taken_as_resolved": "0.8 J/m²"}}, "failed": {"a work of adhesion's change between two substrates": "an error in a change of 0.68 J/m², against a bar of 0.45 and 0.60 for predicting no change"}}, "warnings": ["This face's ending names its highest atoms, or an ionic crystal's highest cation, which needn't make up its whole outer plane."], "work_of_adhesion_J_per_m2": 1.04, "work_to_part_J_per_m2": 1.04, "work_to_part_before_sides_relax_J_per_m2": 1.41, "work_to_part_by_PET_MAD_J_per_m2": 0.72, "given_back_as_sides_relax_J_per_m2": {"film": 0.23, "ceramic": 0.14}, "contact_angle_degrees": 133, "metal_surface_energy_J_per_m2": 3.24, "ceramic_surface_energy_mean_of_both_faces_J_per_m2": 1.44, "first_layer_above_highest_ceramic_atom_angstrom": 2.39, "first_layer_to_nearest_ceramic_atom": {"Ru–Sr": {"least_angstrom": 2.81, "mean_angstrom": 3.21, "film_atoms": 21, "film_atoms_near_the_least": 8, "near_means_within_angstrom": 0.35}, "Ru–O": {"least_angstrom": 2.2, "mean_angstrom": 2.95, "film_atoms": 21, "film_atoms_near_the_least": 8, "near_means_within_angstrom": 0.35}, "Ru–Zr": {"least_angstrom": 4.23, "mean_angstrom": 4.74, "film_atoms": 21, "film_atoms_near_the_least": 7, "near_means_within_angstrom": 0.35}}, "in_the_top_angstrom_of_a_cell_of_the_bare_face": "4 O and 4 Sr", "area_angstrom2": 134.3, "film_principal_strains": [0.051, -0.0329], "angle_as_laid_between_film_shortest_in_plane_bond_and_face_shortest_repeat_degrees": 0.0, "k_mesh": [3, 2, 1], "electron_barrier_with_HSE06_edges_eV": 2.0, "ceramic_HSE06_gap_on_its_mesh_eV": 5.34, "barrier_range_over_the_middle_atoms_eV": 0.84, "barrier_definition": "The bulk's HSE06 conduction edge, lined up on the electrostatic potential at the slab's middle atoms, less the slab's r²SCAN+rVV10 Fermi level. The range is the span of those atoms' line-ups. That span is between single sites of a thin, relaxed slab, and isn't the mean's error. In 173 test designs the innermost atoms alone moved the mean by at most about 0.25 eV.", "bulk_HSE06_and_r2SCAN_edges_seconds_on_16_CPUs": 61, "crystals": ["SrZrO₃ is indexed in Pnma, with a = 5.824 Å, b = 8.187 Å, c = 5.776 Å, as DFT relaxed it. It started from the Crystallography Open Database's entry 1528398, which PET-MAD relaxed first."], "structure_relaxed_by_PET_MAD": {"cell_angstrom": [[0.0, -8.187, 0.0], [16.406, 0.0, 0.0], [0.0, 0.0, 26.465]], "elements": ["Sr", "Sr", "Sr", "Sr", "O", "O", "O", "O", "O", "O", "O", "O", "Sr", "Sr", "Sr", "Sr", "O", "O", "O", "O", "O", "O", "O", "O", "Zr", "Zr", "Zr", "Zr", "Zr", "Zr", "Zr", "Zr", "O", "O", "O", "O", "O", "O", "O", "O", "Sr", "Sr", "Sr", "Sr", "O", "O", "O", "O", "O", "O", "O", "O", "Sr", "Sr", "Sr", "Sr", "O", "O", "O", "O", "O", "O", "O", "O", "Zr", "Zr", "Zr", "Zr", "Zr", "Zr", "Zr", "Zr", "O", "O", "O", "O", "O", "O", "O", "O", "Ru", "Ru", "Ru", "Ru", "Ru", "Ru", "Ru", "Ru", "Ru", "Ru", "Ru", "Ru", "Ru", "Ru", "Ru", "Ru", "Ru", "Ru", "Ru", "Ru", "Ru", "Ru", "Ru", "Ru", "Ru", "Ru", "Ru", "Ru", "Ru", "Ru", "Ru", "Ru", "Ru", "Ru", "Ru", "Ru", "Ru", "Ru", "Ru", "Ru", "Ru", "Ru", "Ru", "Ru", "Ru", "Ru", "Ru", "Ru", "Ru", "Ru", "Ru", "Ru", "Ru", "Ru", "Ru", "Ru", "Ru", "Ru", "Ru", "Ru", "Ru", "Ru", "Ru", "Ru", "Ru", "Ru", "Ru", "Ru", "Ru", "Ru", "Ru", "Ru", "Ru", "Ru", "Ru", "Ru", "Ru", "Ru", "Ru", "Ru", "Ru", "Ru", "Ru", "Ru"], "positions_angstrom": [[14.363, -6.153, 11.87], [6.301, -6.23, 11.837], [10.24, -6.123, 11.875], [1.831, -6.154, 11.926], [12.616, -3.675, 12.012], [4.298, -3.639, 11.994], [12.69, -0.28, 12.059], [4.209, -0.173, 12.09], [16.117, -4.439, 12.045], [8.148, -4.621, 12.008], [16.138, -7.845, 12.063], [8.198, -7.982, 12.122], [10.547, -2.046, 11.798], [2.28, -2.053, 11.802], [14.501, -2.031, 11.827], [6.229, -2.06, 11.802], [8.437, -2.08, 10.393], [0.231, -2.042, 10.365], [10.33, -4.344, 10.198], [2.092, -4.373, 10.243], [10.331, -7.958, 10.229], [2.086, -7.886, 10.211], [12.584, -6.129, 10.182], [4.471, -6.125, 10.156], [8.309, -0.057, 10.024], [0.041, -0.008, 10.023], [8.284, -4.112, 10.04], [0.042, -4.084, 10.032], [12.393, -8.206, 10.015], [4.129, -8.178, 10.007], [12.388, -4.045, 10.005], [4.154, -4.07, 10.026], [12.026, -2.027, 9.673], [3.825, -2.013, 9.692], [14.418, -3.838, 9.664], [6.223, -3.826, 9.766], [14.419, -0.246, 9.667], [6.216, -0.26, 9.868], [16.253, -6.142, 9.642], [8.052, -6.195, 9.646], [10.238, -6.141, 8.07], [2.035, -6.141, 8.07], [14.284, -6.141, 8.014], [6.082, -6.141, 8.014], [8.586, -3.769, 7.916], [0.383, -3.769, 7.916], [8.586, -0.325, 7.916], [0.383, -0.325, 7.916], [12.092, -4.418, 7.914], [3.889, -4.418, 7.914], [12.092, -7.863, 7.914], [3.889, -7.863, 7.914], [14.596, -2.047, 7.815], [6.393, -2.047, 7.815], [10.456, -2.051, 7.576], [2.253, -2.051, 7.576], [12.546, -2.051, 6.148], [4.343, -2.051, 6.148], [14.458, -4.208, 6.286], [6.255, -4.208, 6.286], [14.457, -8.082, 6.282], [6.254, -8.082, 6.282], [8.42, -6.143, 6.198], [0.217, -6.143, 6.198], [12.399, -8.124, 5.964], [4.196, -8.124, 5.964], [8.329, -0.016, 5.985], [0.126, -0.016, 5.985], [8.323, -4.082, 5.985], [0.12, -4.082, 5.985], [12.395, -4.167, 5.963], [4.192, -4.167, 5.963], [16.303, -2.052, 5.69], [8.1, -2.052, 5.69], [10.363, -3.95, 5.731], [2.16, -3.95, 5.731], [10.367, -0.163, 5.724], [2.164, -0.163, 5.724], [12.426, -6.146, 5.5], [4.224, -6.146, 5.5], [10.825, -12.536, 14.677], [24.91, -10.994, 14.648], [15.622, -12.889, 14.466], [13.129, -11.406, 14.525], [10.791, -9.786, 14.71], [24.87, -8.273, 14.189], [20.249, -13.408, 14.617], [17.906, -11.691, 14.698], [15.708, -10.239, 14.646], [13.067, -8.558, 14.436], [10.808, -7.098, 14.688], [24.826, -13.644, 14.563], [22.583, -12.146, 14.713], [20.349, -10.762, 14.599], [17.982, -8.94, 14.692], [15.733, -7.622, 14.418], [13.046, -14.042, 14.656], [22.632, -9.382, 14.716], [20.416, -8.121, 14.153], [17.872, -14.376, 14.767], [22.459, -14.832, 14.731], [12.408, -12.691, 16.709], [10.066, -11.147, 16.729], [17.03, -13.031, 16.71], [14.752, -11.564, 16.606], [12.473, -9.992, 16.635], [10.022, -8.398, 16.721], [21.751, -13.467, 16.746], [19.469, -11.982, 16.71], [17.115, -10.339, 16.743], [14.734, -8.778, 16.56], [12.449, -7.301, 16.684], [10.022, -13.866, 16.681], [24.158, -12.369, 16.718], [21.785, -10.745, 16.729], [19.545, -9.274, 16.654], [17.049, -7.609, 16.713], [14.799, -14.304, 16.557], [24.198, -9.625, 16.712], [21.755, -8.016, 16.733], [19.502, -14.763, 16.686], [24.174, -15.117, 16.641], [10.861, -12.559, 18.837], [24.923, -11.0, 18.837], [15.548, -12.949, 18.837], [13.205, -11.39, 18.837], [10.861, -9.83, 18.837], [24.923, -8.271, 18.837], [20.236, -13.339, 18.837], [17.892, -11.78, 18.837], [15.548, -10.22, 18.837], [13.205, -8.66, 18.837], [10.861, -7.101, 18.837], [24.923, -13.729, 18.837], [22.58, -12.169, 18.837], [20.236, -10.61, 18.837], [17.892, -9.05, 18.837], [15.548, -7.491, 18.837], [13.205, -14.119, 18.837], [22.58, -9.44, 18.837], [20.236, -7.881, 18.837], [17.892, -14.509, 18.837], [22.58, -14.898, 18.837], [12.424, -12.689, 20.965], [10.08, -11.13, 20.965], [17.111, -13.079, 20.965], [14.767, -11.52, 20.965], [12.424, -9.96, 20.965], [10.08, -8.4, 20.965], [21.798, -13.469, 20.965], [19.455, -11.909, 20.965], [17.111, -10.35, 20.965], [14.767, -8.79, 20.965], [12.424, -7.231, 20.965], [10.08, -13.859, 20.965], [24.142, -12.299, 20.965], [21.798, -10.74, 20.965], [19.455, -9.18, 20.965], [17.111, -7.621, 20.965], [14.767, -14.249, 20.965], [24.142, -9.57, 20.965], [21.798, -8.011, 20.965], [19.455, -14.638, 20.965], [24.142, -15.028, 20.965]]}, "structure_relaxed_by_DFT": {"cell_angstrom": [[0.0, -8.187, 0.0], [16.406, 0.0, 0.0], [0.0, 0.0, 26.465]], "elements": ["Sr", "Sr", "Sr", "Sr", "O", "O", "O", "O", "O", "O", "O", "O", "Sr", "Sr", "Sr", "Sr", "O", "O", "O", "O", "O", "O", "O", "O", "Zr", "Zr", "Zr", "Zr", "Zr", "Zr", "Zr", "Zr", "O", "O", "O", "O", "O", "O", "O", "O", "Sr", "Sr", "Sr", "Sr", "O", "O", "O", "O", "O", "O", "O", "O", "Sr", "Sr", "Sr", "Sr", "O", "O", "O", "O", "O", "O", "O", "O", "Zr", "Zr", "Zr", "Zr", "Zr", "Zr", "Zr", "Zr", "O", "O", "O", "O", "O", "O", "O", "O", "Ru", "Ru", "Ru", "Ru", "Ru", "Ru", "Ru", "Ru", "Ru", "Ru", "Ru", "Ru", "Ru", "Ru", "Ru", "Ru", "Ru", "Ru", "Ru", "Ru", "Ru", "Ru", "Ru", "Ru", "Ru", "Ru", "Ru", "Ru", "Ru", "Ru", "Ru", "Ru", "Ru", "Ru", "Ru", "Ru", "Ru", "Ru", "Ru", "Ru", "Ru", "Ru", "Ru", "Ru", "Ru", "Ru", "Ru", "Ru", "Ru", "Ru", "Ru", "Ru", "Ru", "Ru", "Ru", "Ru", "Ru", "Ru", "Ru", "Ru", "Ru", "Ru", "Ru", "Ru", "Ru", "Ru", "Ru", "Ru", "Ru", "Ru", "Ru", "Ru", "Ru", "Ru", "Ru", "Ru", "Ru", "Ru", "Ru", "Ru", "Ru", "Ru", "Ru", "Ru"], "positions_angstrom": [[14.37, -6.176, 11.787], [6.316, -6.272, 11.748], [10.215, -6.177, 11.797], [1.873, -6.167, 11.822], [12.634, -3.641, 12.03], [4.251, -3.523, 12.052], [12.732, -0.298, 12.015], [4.201, -0.177, 12.052], [16.12, -4.463, 12.04], [8.173, -4.67, 12.07], [16.127, -7.854, 12.02], [8.204, -7.978, 12.066], [10.535, -2.032, 11.717], [2.265, -1.982, 11.731], [14.512, -2.023, 11.767], [6.188, -1.993, 11.725], [8.384, -2.091, 10.373], [0.197, -2.045, 10.332], [10.327, -4.279, 10.225], [2.095, -4.306, 10.241], [10.34, -8.03, 10.201], [2.081, -7.952, 10.179], [12.513, -6.13, 10.184], [4.379, -6.105, 10.19], [8.312, -0.062, 10.005], [0.038, -0.011, 9.989], [8.286, -4.117, 10.049], [0.045, -4.083, 10.02], [12.4, -8.215, 9.983], [4.131, -8.17, 9.991], [12.388, -4.05, 10.0], [4.145, -4.05, 10.037], [12.089, -2.038, 9.636], [3.91, -2.013, 9.65], [14.416, -3.891, 9.672], [6.219, -3.895, 9.821], [14.421, -0.192, 9.628], [6.218, -0.178, 9.827], [16.296, -6.138, 9.643], [8.109, -6.182, 9.647], [10.238, -6.141, 8.07], [2.035, -6.141, 8.07], [14.284, -6.141, 8.014], [6.082, -6.141, 8.014], [8.586, -3.769, 7.916], [0.383, -3.769, 7.916], [8.586, -0.325, 7.916], [0.383, -0.325, 7.916], [12.092, -4.418, 7.914], [3.889, -4.418, 7.914], [12.092, -7.863, 7.914], [3.889, -7.863, 7.914], [14.596, -2.047, 7.815], [6.393, -2.047, 7.815], [10.456, -2.051, 7.576], [2.253, -2.051, 7.576], [12.546, -2.051, 6.148], [4.343, -2.051, 6.148], [14.458, -4.208, 6.286], [6.255, -4.208, 6.286], [14.457, -8.082, 6.282], [6.254, -8.082, 6.282], [8.42, -6.143, 6.198], [0.217, -6.143, 6.198], [12.399, -8.124, 5.964], [4.196, -8.124, 5.964], [8.329, -0.016, 5.985], [0.126, -0.016, 5.985], [8.323, -4.082, 5.985], [0.12, -4.082, 5.985], [12.395, -4.167, 5.963], [4.192, -4.167, 5.963], [16.303, -2.052, 5.69], [8.1, -2.052, 5.69], [10.363, -3.95, 5.731], [2.16, -3.95, 5.731], [10.367, -0.163, 5.724], [2.164, -0.163, 5.724], [12.426, -6.146, 5.5], [4.224, -6.146, 5.5], [10.878, -12.586, 14.523], [24.916, -10.979, 14.494], [15.652, -12.955, 14.348], [13.116, -11.411, 14.378], [10.825, -9.824, 14.565], [24.9, -8.253, 14.227], [20.29, -13.442, 14.482], [17.877, -11.746, 14.539], [15.675, -10.287, 14.526], [13.105, -8.587, 14.322], [10.895, -7.135, 14.546], [24.842, -13.618, 14.384], [22.599, -12.194, 14.543], [20.344, -10.807, 14.406], [17.9, -9.021, 14.547], [15.711, -7.633, 14.316], [13.107, -14.068, 14.531], [22.605, -9.43, 14.576], [20.369, -8.041, 14.214], [17.897, -14.466, 14.607], [22.532, -14.882, 14.587], [12.436, -12.719, 16.541], [10.091, -11.186, 16.564], [17.091, -13.1, 16.557], [14.766, -11.595, 16.484], [12.463, -10.002, 16.495], [10.073, -8.451, 16.56], [21.803, -13.525, 16.584], [19.479, -11.992, 16.513], [17.126, -10.392, 16.576], [14.768, -8.837, 16.452], [12.466, -7.296, 16.525], [10.068, -13.91, 16.514], [24.167, -12.364, 16.53], [21.804, -10.795, 16.549], [19.531, -9.285, 16.472], [17.102, -7.662, 16.562], [14.814, -14.331, 16.466], [24.19, -9.624, 16.523], [21.797, -8.068, 16.57], [19.509, -14.762, 16.512], [24.188, -15.094, 16.493], [10.878, -12.584, 18.642], [24.94, -11.025, 18.642], [15.565, -12.974, 18.642], [13.222, -11.415, 18.642], [10.878, -9.855, 18.642], [24.94, -8.296, 18.642], [20.253, -13.364, 18.642], [17.909, -11.804, 18.642], [15.565, -10.245, 18.642], [13.222, -8.686, 18.642], [10.878, -7.126, 18.642], [24.94, -13.754, 18.642], [22.596, -12.194, 18.642], [20.253, -10.635, 18.642], [17.909, -9.075, 18.642], [15.565, -7.516, 18.642], [13.222, -14.144, 18.642], [22.596, -9.465, 18.642], [20.253, -7.906, 18.642], [17.909, -14.534, 18.642], [22.596, -14.924, 18.642], [12.44, -12.714, 20.77], [10.097, -11.155, 20.77], [17.128, -13.104, 20.77], [14.784, -11.544, 20.77], [12.44, -9.985, 20.77], [10.097, -8.426, 20.77], [21.815, -13.494, 20.77], [19.471, -11.934, 20.77], [17.128, -10.375, 20.77], [14.784, -8.815, 20.77], [12.44, -7.256, 20.77], [10.097, -13.884, 20.77], [24.159, -12.324, 20.77], [21.815, -10.765, 20.77], [19.471, -9.205, 20.77], [17.128, -7.646, 20.77], [14.784, -14.274, 20.77], [24.159, -9.595, 20.77], [21.815, -8.036, 20.77], [19.471, -14.664, 20.77], [24.159, -15.053, 20.77]]}, "run_times": ["search of a film's placings with PET-MAD (164 atoms): 141 s on 16 vCPUs (AMD EPYC).", "r²SCAN+rVV10 relaxation of a slab, 5 runs (80 to 164 atoms): 57 to 1,136 s each on 16 vCPUs (AMD EPYC).", "r²SCAN+rVV10 levels of a slab (164 atoms): 202 s on 16 vCPUs (AMD EPYC)."]}